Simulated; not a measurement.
{"formula": "C11H11NOS2", "space_group": "P-1", "property": "relaxed structure and formation energy", "method": {"name": "r²SCAN+rVV10", "program": "dft", "known_error": "On molecular and organic crystals with hydrogen in our tests, none with a Hubbard U, it put 14 formation energies 0.1 eV per atom below their measured enthalpies, and made volumes 5% too small, on average. Its competing phases and elements may have used any of our builds. Put on one zero, their energies agreed within 0.13 meV per atom in nine of ten, but about one magnetic run in fifty ended in another state."}, "notes": ["The hull is built from a list of measured and predicted phases of these elements, in the same method. Most of those were relaxed by a learned potential and then loosely by DFT, which in a few left the potential's cell as it was.", "The formation energy leaves out zero-point energy, which matters with so much hydrogen, and in our tests those of compounds rich in N–H bonds lay 0.06 to 0.19 eV per atom below their measured enthalpies.", "The cohesive energy is relative to free atoms, and not to free molecules.", "An organic compound can lie far above the hull and still keep, since its bonds change only over high barriers.", "The groups are judged by their atoms' distances, and leave out bonds to metals.", "A label such as C1 counts that element's sites, in the structure's order.", "The formation energy is relative to graphite, H₂ molecules, O₂ molecules, N₂ molecules and orthorhombic S₈.", "Our list of phases has no other structure of this formula, so none was compared.", "In a crystal of molecules, the gap in r²SCAN+rVV10 was typically 35 to 45% narrower than by G₀W₀ in our tests."], "values": {"formation_energy_eV_per_atom": -0.09, "energy_above_hull_meV_per_atom": 180, "cohesive_energy_eV_per_atom": 4.87, "band_gap_eV": 2.38, "gap_is_direct": true, "least_direct_gap_eV": 2.38, "density_g_per_cm3": 1.51, "volume_Å3_per_atom": 10.03, "magnetic_order": "none", "covalent_groups_of_non_metals_per_formula_unit": {"C11H11NOS2": 1}, "dimensions_of_bonding": 0, "is_polar": false, "nearest_neighbours_Å": {"H–N": 1.03, "C–H": 1.08, "C–N": 1.34, "C–O": 1.36, "C–C": 1.37, "C–S": 1.68}, "neighbours": {"C1": "2 C at 1.37 and 1.49 Å and 1 N at 1.38 Å", "C2": "3 H at 1.09 Å and 1 C at 1.49 Å", "C3": "1 O at 1.36 Å and 2 C at 1.39 and 1.40 Å", "C4": "1 N at 1.34 Å and 2 S at 1.68 and 1.73 Å", "C5": "2 C at 1.37 and 1.46 Å (131° apart) and 1 S at 1.75 Å", "C6": "3 H (2 at 1.09 and 1 at 1.10 Å) and 1 O at 1.42 Å", "C7, C8, C10 and C11": "1 H at 1.08 Å and 2 C at 1.38 to 1.41 Å (C–C–C 119 to 122°)", "C9": "3 C (1 at 1.40, 1 at 1.41 and 1 at 1.46 Å)", "H1, H2, H3, H4, H5, H6, H7, H9, H10 and H11": "1 C at 1.08 to 1.10 Å", "H8": "1 N at 1.03 Å, facing 1 S at 2.28 Å (N–H···S 171°)", "O": "2 C at 1.36 and 1.42 Å (118° apart)", "N": "1 H at 1.03 Å and 2 C at 1.34 and 1.38 Å (C–N–C 118°)", "S1": "2 C at 1.73 and 1.75 Å (93° apart)", "S2": "1 C at 1.68 Å"}, "lowest_mixture_of_other_formulas": [{"formula": "C", "share_of_atoms": 0.375}, {"formula": "CH4", "space_group": "I-43m", "share_of_atoms": 0.24, "formation_energy_eV_per_atom": -0.258, "structure_is_from": "the Materials Project"}, {"formula": "(NH4)2S5", "space_group": "P2_1/c", "share_of_atoms": 0.216, "formation_energy_eV_per_atom": -0.3, "structure_is_from": "the Materials Project"}, {"formula": "H2O", "space_group": "R-3", "share_of_atoms": 0.115, "formation_energy_eV_per_atom": -1.067, "structure_is_from": "the Materials Project"}, {"formula": "(NH4)2S", "space_group": "Fm-3m", "share_of_atoms": 0.053, "formation_energy_eV_per_atom": -0.377, "structure_is_from": "OQMD"}], "energy_above_that_mixture_meV_per_atom": 180}, "structure": {"cell": {"a": 6.18, "b": 8.061, "c": 11.102, "alpha": 78.62, "beta": 79.63, "gamma": 76.27}, "sites": [["C", "2i", 0.0003, 0.4729, 0.3248], ["C", "2i", 0.0274, 0.3676, 0.77], ["C", "2i", 0.1495, 0.7385, 0.8576], ["C", "2i", 0.161, 0.6971, 0.5042], ["C", "2i", 0.1856, 0.3429, 0.3431], ["C", "2i", 0.2182, 0.0918, 0.0976], ["C", "2i", 0.215, 0.8665, 0.7633], ["C", "2i", 0.3031, 0.5838, 0.8865], ["C", "2i", 0.4119, 0.3174, 0.2746], ["C", "2i", 0.4314, 0.8372, 0.6987], ["C", "2i", 0.4828, 0.444, 0.1789], ["H", "2i", -0.0263, 0.3975, 0.8637], ["H", "2i", 0.0719, 0.7205, 0.2448], ["H", "2i", 0.0993, 0.9872, 0.7379], ["H", "2i", 0.1673, -0.0133, 0.0676], ["H", "2i", 0.2038, 0.3014, 0.7639], ["H", "2i", 0.2407, 0.056, 0.1954], ["H", "2i", 0.2501, 0.4843, 0.9591], ["H", "2i", 0.3366, 0.4655, 0.5912], ["H", "2i", 0.3757, 0.1153, 0.0426], ["H", "2i", 0.3716, 0.5671, 0.1556], ["H", "2i", 0.4785, 0.9392, 0.6262], ["O", "2i", 0.0586, 0.2499, 0.0753], ["N", "2i", 0.1847, 0.5534, 0.5901], ["S", "2i", 0.1132, 0.1893, 0.4704], ["S", "2i", 0.361, 0.7585, 0.3923]], "relaxed_in": "r²SCAN+rVV10", "before_relaxation": {"source": "a measured one from the Crystallography Open Database", "space_group": "P-1", "cell": {"a": 6.227, "b": 8.36, "c": 11.624, "alpha": 76, "beta": 78.4, "gamma": 75.05}, "sites": [["C", "2i", 0.0019, 0.4743, 0.3272], ["C", "2i", 0.0314, 0.3645, 0.765], ["C", "2i", 0.1535, 0.7401, 0.855], ["C", "2i", 0.1596, 0.6958, 0.5049], ["C", "2i", 0.1834, 0.3472, 0.3439], ["C", "2i", 0.211, 0.0913, 0.0945], ["C", "2i", 0.2188, 0.8613, 0.761], ["C", "2i", 0.3026, 0.5868, 0.8835], ["C", "2i", 0.4111, 0.3196, 0.276], ["C", "2i", 0.4334, 0.8301, 0.6975], ["C", "2i", 0.4844, 0.4422, 0.1819], ["H", "2i", 0.0001, 0.3903, 0.8436], ["H", "2i", 0.0686, 0.7025, 0.2408], ["H", "2i", 0.1192, 0.964, 0.7401], ["H", "2i", 0.1495, 0.0035, 0.0823], ["H", "2i", 0.184, 0.3026, 0.7511], ["H", "2i", 0.2433, 0.0658, 0.1751], ["H", "2i", 0.2595, 0.5035, 0.9466], ["H", "2i", 0.313, 0.476, 0.586], ["H", "2i", 0.3469, 0.0986, 0.0393], ["H", "2i", 0.3871, 0.5465, 0.1626], ["H", "2i", 0.4747, 0.9137, 0.634], ["O", "2i", 0.0541, 0.2469, 0.075], ["N", "2i", 0.1839, 0.5525, 0.5879], ["S", "2i", 0.1132, 0.1928, 0.4687], ["S", "2i", 0.3572, 0.7584, 0.3939]]}}, "measured": ["Measured at 299 K: a = 6.227 Å, b = 8.360 Å, c = 11.624 Å, α = 76.00°, β = 78.40° and γ = 75.05° (Hartung et al., Acta Crystallographica E, 2005; COD 2205907). The relaxed volume is 7.0% smaller. In the measured cell, the relaxed fractional coordinates put every atom but H within 0.07 Å of its measured place, and every H within 0.27 Å. A measured place of H is often rough, above all where it was found with X-rays, which hardly see H and put it too near the atom that it is bonded to."], "notes_on_the_results": {"notes": ["DFT reaches this structure both by itself and after a learned potential has taken the relaxation's first steps. No distortion of lower symmetry was looked for, except any that an order of spins or orbitals brings, so the crystal may be unstable against one.", "Its volume ends 7% smaller than in the measured structure from which it began. The calculation leaves out thermal and zero-point expansion.", "The strongest bonds, judged by their lengths, form separate C₁₁H₁₁ONS₂ groups, and the shortest contact between those is H–S at 2.28 Å. Between atoms other than H it is C–C at 3.26 Å.", "No moments survive from a start with parallel spins.", "The band gap is direct, at the zone-boundary point k = (0.5, 0, 0). Here k is in the reciprocal axes of the conventional cell."]}, "run_times": {"relaxation_and_ground_state": ["The learned potential PET-MAD, first guess at the structure, which DFT may not use (52 atoms): 30 s on 4 vCPUs (Intel Xeon).", "r²SCAN+rVV10 single point, 2 runs (52 atoms, 18 k-points, spin-polarised): 13 to 14 s each on 16 vCPUs (AMD EPYC).", "r²SCAN+rVV10 relaxation, 4 runs (52 atoms): from 11 s (18 k-points, 2 steps) to 34 s (18 k-points, 15 steps) on 16 vCPUs, summing to 81 s.", "r²SCAN+rVV10 single point with band energies, 3 runs (52 atoms, 18 k-points): from 14 s (bands at 45 k-points) to 17 s (bands at 50 k-points) on 16 vCPUs (AMD EPYC), summing to 48 s.", "Together these used 44 vCPU-minutes."]}}